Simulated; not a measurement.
{"formula": "Ba3InRu2O9", "space_group": "P6_3/mmc", "property": "vacancy", "of": {"defect": "O vacancy", "site": ["O", "6h", 0.5117, 0.0234, 0.25], "charge": 0}, "method": {"name": "r²SCAN supercell, relaxed in a fixed cell", "program": "dft", "known_error": "In 25 pure metals the vacancy's energy was 0.3 eV from the measured one on average and up to 1.1 eV off, and O's in twelve oxides 0.8 eV and up to 1.9; no alloy or metallic compound was checked, and of magnetic compounds only two oxides, whose O vacancies were 0.3 and 0.9 eV too high."}, "notes": ["It is in an antiferromagnetic supercell of 90 atoms that repeats every 10.1 Å.", "In the compound the chemical potential of O is at most its element's, and wherever it is lower, the vacancy costs less by as much.", "This functional tends to spread electrons that may really be localised, with a distortion and a deep level, and no starting structure was made to localise a single one.", "Only the neutral defect was calculated, though in a crystal with a gap a charged one may cost less.", "An element's sites are numbered in the order in which the structure lists them.", "The remaining notes are on the crystal's structure and ground state.", "r²SCAN can choose the wrong magnetic order, or give one to a crystal that really has none."], "caution": "The crystal's structure or ground state is in some doubt; see the notes after the results.", "structure": {"cell": {"a": 5.855, "c": 14.258}, "sites": [["Ba", "2b", 0, 0, 0.25], ["Ba", "4f", "1/3", "2/3", 0.0926], ["In", "2a", 0, 0, 0], ["Ru", "4f", "1/3", "2/3", 0.6603], ["O", "6h", 0.5117, 0.0234, 0.25], ["O", "12k", 0.1721, 0.3442, 0.5865]], "relaxed_in": "r²SCAN", "starting_structure": "a measured one from the Crystallography Open Database"}, "values": {"formation_energy_with_its_atom_put_in_its_element_eV": 3.6, "the_same_with_no_atom_moved_eV": 3.96, "element_as": "O₂ molecules", "change_of_net_moment_muB": null}, "ground_state": {"method": "r²SCAN", "program": "dft", "energy_above_hull_meV_per_atom": 0, "magnetic_order": "antiferromagnetic"}, "notes_on_the_results": {"notes": ["Of the sites that DFT relaxed, the cheapest is O1.", "Relaxing moves the nearest atoms: 2 Ru by 0.02 Å inwards.", "It has a net moment of 0.87 μB. This cell's electrons don't divide between the spins in whole numbers, as a lone defect's would, so its moment is unsure. The crystal's gap in r²SCAN is 0.64 eV, and the vacancy leaves 1.0 electrons in the conduction band or near it. In so small a cell, the vacancy's energy can lie 0.5 eV from a lone one's.", "A learned potential (PET-OMat) gave DFT its first guesses, and found no other low minimum by pushing the atoms around this vacancy. Also relaxed: O2 from a pushed guess, 0.40 eV higher (its largest move is Ru's 0.25 Å); O2 from its first guess, 0.76 eV higher (its largest move is O's 0.36 Å and its highest filled level lies about 0.5 eV above the valence band).", "The remaining notes are on the crystal's structure and ground state.", "Without a U, the gap in r²SCAN of a compound with moments on an open d shell can be several times too narrow.", "The ground state leaves out spin–orbit coupling, which is strong on Ru, and can change or remove the moments, and with them the order and any gap."]}, "run_times": {"this_property": ["The learned potential PET-OMat, relaxations of a supercell with a vacancy (89 atoms, 2 defect positions): 59 s on 16 vCPUs (AMD EPYC).", "r²SCAN relaxation in a fixed cell, 4 runs (18 k-points, spin-polarised): from 1.8 min (89 atoms, 5 steps) to 4.2 min (89 atoms, 10 steps) on 16 vCPUs, summing to 11 min.", "r²SCAN single point, 4 runs (spin-polarised): from 45 s (30 atoms, 54 k-points) to 6.8 min (89 atoms, 18 k-points) on 4 vCPUs (Intel Xeon), summing to 15 min.", "r²SCAN single point, 3 runs (89 atoms, spin-polarised): from 3.2 min to 4.7 min (both of those: 18 k-points) on 16 vCPUs (Intel Xeon), summing to 11 min.", "Together these used 7.2 vCPU-hours.", "Its runs, timed or not, include those on the perfect crystal, but not any shared ones behind its element's energy."]}}